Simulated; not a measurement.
{"material": "amorphous Ti₀.₉Sr₀.₁O₁.₉ on GaN", "family": "amorphous insulators on GaN and silicon carbide", "design": {"channel": "GaN", "host": "Ti", "guest": "Sr", "share": 0.1, "nitrogen": 0}, "what": "one cell of amorphous Ti₀.₉Sr₀.₁O₁.₉", "formula": "Sr4Ti32O68", "method": "Quenched from the melt with the learned potential PET-MAD, which also gave the vibrations, and relaxed with its cell in r²SCAN (our DFT code). The gap with vibrations is from one snapshot, so its difference from the gap at rest is noisy. A gap is at Γ. It passes over one filled level for every 20 anions, and up to as many empty ones that are spread over fewer than ten atoms. The number of empty levels that are passed over is 0 in r²SCAN, 0 in HSE06, and in dielectric-dependent PBE0 0 at rest and 1 in the snapshot. So those four gaps may not all end on the same level. With no empty level passed over in each, and the same filled ones, the gaps would be 3.28, 4.47, 4.84 and 4.53 eV. Our DFT code is version 0.2.0, and VASP is version 6.6.1, in our patched build r10. PET-MAD gives forces in two ways, as the gradient of its energy and by a quicker direct prediction, which needn't agree with it. This cell was quenched with the gradient, and the glasses in the method's own check against measurements with the direct forces. The optical permittivity is from r²SCAN in VASP.", "check_against_measurements": {"summary": "Barriers for holes were compared with 18 photoemission values from three groups, mostly of simple oxides on GaN. A change of insulator within one group's values was 0.63 eV off, against 1.03 eV for predicting no change, but among the metal oxides alone it was hardly better than predicting no change. Barriers for electrons failed the same check (1.6 eV off, no better than no change), and oxynitrides, the interface's own dipole and the other properties are unchecked.", "properties": {"barrier for holes": {"bar": "missed, with an error in a change of 0.63 eV, where 0.5 was allowed and predicting no change gives 1.03", "least_change_taken_as_resolved": "0.65 eV"}}, "failed": {"barrier for electrons": "an error in a change of 1.63 eV, against a bar of 0.50 and 1.60 for predicting no change"}}, "known_limit": "Against 12 measured cases on GaN and SiC, ten of this method's conduction edges were within about 0.8 eV, as often high as low. MgO's was about 3 eV too low, and that of an oxide of Al and Ti 1.5 eV too high. So a change in the barrier for electrons between insulators was no better than predicting none.", "caveats": ["By our own rule, a cell is partly crystallised if its cations' strongest Bragg peak is over half a perfect crystal's. Glassy ones have 0.15 to 0.4 of it, and some lie between.", "The hybrid's gaps of these glasses can miss those of real films by about 2 eV either way. Silica's is 9.9 eV against a measured 8.9 (Afanas'ev and Stesmans, 2000), and MgO's barriers on GaN are 2.3 eV for holes and 0.1 for electrons, against a measured 1.2 and 2.8 (Supardan and colleagues, 2019)."], "quench_ps": 14.1, "partly_crystallised": false, "density_g_cm3": 3.675, "optical_permittivity_zz": 4.784, "gap_ev": {"r2scan": 3.281, "hse06": 4.471, "dielectric_dependent_pbe0": 4.844, "dielectric_dependent_pbe0_with_vibrations": 4.594}, "cations": {"Sr": {"anions_around": 8.0, "median_bond_angstrom": 2.661}, "Ti": {"anions_around": 5.469, "median_bond_angstrom": 1.922}}, "largest_force_left_ev_angstrom": 0.023, "structure_from_learned_potential": {"lattice_angstrom": [[11.167, 0.0, 0.0], [0.0, 11.167, 0.0], [0.0, 0.0, 11.167]], "sites_fractional": [["O", 0.2867, 0.8235, 0.5529], ["O", 0.0296, 0.2762, 0.7577], ["O", 0.5241, 0.2584, 0.7759], ["O", 0.1513, 0.852, 0.2034], ["O", 0.3771, 0.0941, 0.0071], ["O", 0.7628, 0.2758, 0.7056], ["Ti", 0.0153, 0.224, 0.1454], ["Ti", 0.2419, 0.5709, 0.7505], ["Ti", 0.6157, 0.6268, 0.6518], ["O", 0.8725, 0.5726, 0.0709], ["Ti", 0.8641, 0.2575, 0.8286], ["O", 0.1074, 0.4964, 0.815], ["O", 0.738, 0.6266, 0.2645], ["Ti", 0.3581, 0.683, 0.4895], ["Ti", 0.4043, 0.1201, 0.4955], ["O", 0.0703, 0.8703, 0.4493], ["Ti", 0.8954, 0.9688, 0.9122], ["O", 0.25, 0.6761, 0.3614], ["O", 0.0524, 0.6276, 0.2221], ["O", 0.2038, 0.145, 0.829], ["Ti", 0.6713, 0.9431, 0.5784], ["Ti", 0.9379, 0.5222, 0.7053], ["Ti", 0.5144, 0.9244, 0.3389], ["O", 0.969, 0.4494, 0.5671], ["O", 0.28, 0.0686, 0.5986], ["O", 0.6401, 0.5816, 0.4966], ["Ti", 0.9889, 0.5402, 0.9647], ["O", 0.5236, 0.2262, 0.5386], ["O", 0.0561, 0.7037, 0.97], ["O", 0.4108, 0.0804, 0.3354], ["Sr", 0.2281, 0.4895, 0.202], ["O", 0.0022, 0.6732, 0.6866], ["O", 0.1675, 0.0553, 0.3584], ["O", 0.8405, 0.9247, 0.6043], ["Ti", 0.4179, 0.2571, 0.0543], ["O", 0.2778, 0.3132, 0.9679], ["Ti", 0.1681, 0.9352, 0.5683], ["O", 0.2262, 0.3191, 0.6372], ["O", 0.6017, 0.0288, 0.7093], ["Sr", 0.535, 0.3634, 0.3608], ["O", 0.056, 0.9553, 0.9589], ["O", 0.7267, 0.1015, 0.5358], ["O", 0.1189, 0.8888, 0.7177], ["Ti", 0.8115, 0.4931, 0.2026], ["Ti", 0.6258, 0.1866, 0.6686], ["Ti", 0.9924, 0.3655, 0.4209], ["Sr", 0.4378, 0.8727, 0.7705], ["O", 0.26, 0.715, 0.8181], ["O", 0.8857, 0.3231, 0.1492], ["O", 0.461, 0.6805, 0.6319], ["Ti", 0.8005, 0.9987, 0.2067], ["O", 0.4474, 0.7723, 0.3655], ["Ti", 0.3113, 0.7748, 0.2351], ["Ti", 0.5106, 0.9959, 0.0785], ["O", 0.5045, 0.9796, 0.5065], ["O", 0.873, 0.8315, 0.8279], ["O", 0.397, 0.5023, 0.4463], ["O", 0.7652, 0.2581, 0.9575], ["O", 0.3127, 0.2622, 0.4271], ["O", 0.669, 0.7907, 0.6686], ["O", 0.9231, 0.2288, 0.4574], ["O", 0.0477, 0.0795, 0.5916], ["Ti", 0.7221, 0.6977, 0.4092], ["Ti", 0.2099, 0.0646, 0.973], ["O", 0.5422, 0.9114, 0.9596], ["O", 0.1056, 0.2828, 0.2763], ["O", 0.5661, 0.1704, 0.0923], ["O", 0.3232, 0.6693, 0.1291], ["O", 0.357, 0.4706, 0.7918], ["Ti", 0.048, 0.9529, 0.3049], ["Ti", 0.7148, 0.256, 0.1125], ["O", 0.5958, 0.5159, 0.77], ["O", 0.5049, 0.3842, 0.9967], ["O", 0.1931, 0.1295, 0.1316], ["O", 0.4123, 0.9079, 0.1892], ["O", 0.63, 0.9546, 0.217], ["O", 0.6737, 0.3978, 0.1911], ["Ti", 0.2469, 0.1785, 0.2817], ["O", 0.8985, 0.465, 0.34], ["O", 0.7942, 0.6055, 0.6972], ["Ti", 0.0292, 0.7518, 0.1377], ["O", 0.8888, 0.9981, 0.3744], ["Ti", 0.2719, 0.4133, 0.5059], ["O", 0.9733, 0.0756, 0.1909], ["O", 0.2355, 0.5769, 0.5873], ["O", 0.8971, 0.448, 0.8565], ["O", 0.6622, 0.8551, 0.4222], ["O", 0.0862, 0.4342, 0.035], ["Ti", 0.1464, 0.1845, 0.6799], ["Ti", 0.5, 0.4061, 0.8358], ["Ti", 0.8908, 0.0746, 0.5145], ["Ti", 0.8554, 0.7668, 0.6756], ["O", 0.0384, 0.2162, 0.978], ["Sr", 0.0524, 0.6479, 0.4512], ["O", 0.2669, 0.9162, 0.9214], ["O", 0.3667, 0.298, 0.2021], ["O", 0.8771, 0.0925, 0.8146], ["O", 0.9199, 0.8492, 0.2114], ["O", 0.8524, 0.7155, 0.494], ["Ti", 0.1417, 0.8256, 0.8654], ["O", 0.8003, 0.9888, 0.0439], ["Ti", 0.1346, 0.3289, 0.9016], ["O", 0.1472, 0.4449, 0.4126], ["O", 0.7521, 0.1503, 0.2316]]}, "structure_after_r2scan": {"lattice_angstrom": [[11.007, 0.324, -0.241], [0.324, 10.941, 0.068], [-0.241, 0.068, 11.159]], "sites_fractional": [["O", 0.2876, 0.8214, 0.5452], ["O", 0.0199, 0.2963, 0.745], ["O", 0.521, 0.2635, 0.7974], ["O", 0.1579, 0.855, 0.2036], ["O", 0.3651, 0.0798, 0.0077], ["O", 0.7488, 0.2934, 0.7027], ["Ti", 0.0014, 0.2333, 0.1381], ["Ti", 0.2451, 0.5679, 0.7497], ["Ti", 0.6375, 0.6224, 0.666], ["O", 0.8436, 0.576, 0.0625], ["Ti", 0.8539, 0.2724, 0.8354], ["O", 0.118, 0.4908, 0.8222], ["O", 0.7298, 0.6445, 0.2695], ["Ti", 0.378, 0.6595, 0.4872], ["Ti", 0.4011, 0.1194, 0.5029], ["O", 0.0584, 0.8684, 0.4433], ["Ti", 0.8828, 0.9735, 0.9088], ["O", 0.2619, 0.6682, 0.3572], ["O", 0.0544, 0.6258, 0.1986], ["O", 0.1828, 0.1463, 0.8341], ["Ti", 0.6743, 0.9461, 0.5846], ["Ti", 0.9679, 0.5026, 0.7067], ["Ti", 0.5149, 0.9202, 0.3403], ["O", 0.9848, 0.448, 0.5581], ["O", 0.2823, 0.0698, 0.6072], ["O", 0.6618, 0.5675, 0.5115], ["Ti", 0.9793, 0.5427, 0.9844], ["O", 0.5073, 0.2321, 0.5587], ["O", 0.0479, 0.6981, 0.9658], ["O", 0.4061, 0.0712, 0.3382], ["Sr", 0.2421, 0.4822, 0.2024], ["O", 0.0282, 0.6639, 0.6814], ["O", 0.1714, 0.0409, 0.3683], ["O", 0.8474, 0.9315, 0.599], ["Ti", 0.4075, 0.2449, 0.0468], ["O", 0.2759, 0.3163, 0.9542], ["Ti", 0.1725, 0.938, 0.5474], ["O", 0.2325, 0.3221, 0.6422], ["O", 0.6076, 0.0261, 0.7202], ["Sr", 0.6633, 0.3411, 0.4293], ["O", 0.0425, 0.9536, 0.9657], ["O", 0.7145, 0.1151, 0.5389], ["O", 0.1142, 0.9036, 0.7003], ["Ti", 0.7967, 0.5033, 0.2005], ["Ti", 0.6185, 0.1891, 0.6883], ["Ti", 0.995, 0.3605, 0.4104], ["Sr", 0.4181, 0.872, 0.763], ["O", 0.247, 0.7163, 0.807], ["O", 0.8654, 0.3338, 0.1446], ["O", 0.479, 0.6805, 0.6326], ["Ti", 0.7897, 0.0114, 0.2015], ["O", 0.4629, 0.7606, 0.3701], ["Ti", 0.3208, 0.7669, 0.2339], ["Ti", 0.5112, 0.9815, 0.072], ["O", 0.5037, 0.9733, 0.5139], ["O", 0.9092, 0.8357, 0.8159], ["O", 0.4166, 0.4899, 0.4535], ["O", 0.7412, 0.2836, 0.95], ["O", 0.299, 0.2495, 0.4253], ["O", 0.6895, 0.7878, 0.6679], ["O", 0.8834, 0.2516, 0.4454], ["O", 0.043, 0.1065, 0.5736], ["Ti", 0.7186, 0.6968, 0.4185], ["Ti", 0.1968, 0.0519, 0.9733], ["O", 0.537, 0.8919, 0.9542], ["O", 0.0928, 0.2751, 0.2815], ["O", 0.5619, 0.1543, 0.0694], ["O", 0.3286, 0.6626, 0.1254], ["O", 0.38, 0.49, 0.812], ["Ti", 0.0417, 0.9553, 0.3012], ["Ti", 0.6809, 0.2777, 0.1028], ["O", 0.6212, 0.5198, 0.7934], ["O", 0.5174, 0.3755, 0.0224], ["O", 0.1758, 0.123, 0.1295], ["O", 0.4167, 0.8994, 0.1884], ["O", 0.6299, 0.9529, 0.2187], ["O", 0.6619, 0.412, 0.2105], ["Ti", 0.2464, 0.1647, 0.2788], ["O", 0.9047, 0.4777, 0.3335], ["O", 0.8223, 0.6003, 0.7034], ["Ti", 0.0395, 0.7646, 0.1258], ["O", 0.8776, 0.0111, 0.3687], ["Ti", 0.2859, 0.4044, 0.5051], ["O", 0.9581, 0.0862, 0.1873], ["O", 0.2541, 0.5709, 0.5853], ["O", 0.9083, 0.4455, 0.8664], ["O", 0.6694, 0.8621, 0.4275], ["O", 0.0814, 0.42, 0.0492], ["Ti", 0.1462, 0.1907, 0.6755], ["Ti", 0.5227, 0.4144, 0.8608], ["Ti", 0.8808, 0.085, 0.5101], ["Ti", 0.8774, 0.7598, 0.6639], ["O", 0.0066, 0.2214, 0.9675], ["Sr", 0.0613, 0.6451, 0.4397], ["O", 0.2478, 0.9058, 0.914], ["O", 0.3513, 0.2726, 0.1926], ["O", 0.862, 0.1025, 0.8118], ["O", 0.9243, 0.8561, 0.2056], ["O", 0.8612, 0.7127, 0.4944], ["Ti", 0.1128, 0.8251, 0.8423], ["O", 0.786, 0.9923, 0.037], ["Ti", 0.1187, 0.3269, 0.9012], ["O", 0.1572, 0.4427, 0.4087], ["O", 0.7301, 0.1672, 0.2251]]}, "run_times": ["r²SCAN and HSE06 on the channel's crystal in our DFT code (4 atoms): 11 s on 16 vCPUs (Intel Xeon).", "melt and quench of the insulator on the channel with PET-MAD, 10 runs (287 atoms): 1,360 to 2,589 s each on 16 vCPUs (AMD EPYC).", "r²SCAN relaxation of the stack in our DFT code, 10 runs (377 atoms): 445 to 1,117 s each on 16 vCPUs (AMD EPYC, Intel Xeon).", "melt, quench and vibrations of the glass with PET-MAD, on its energy's gradient, 6 runs (104 atoms): 3,593 to 3,742 s each on 4 vCPUs (AMD EPYC).", "r²SCAN relaxation of the glass in our DFT code, 6 runs (104 atoms): 168 to 814 s each on 16 vCPUs (AMD EPYC).", "levels of the glass in our DFT code, once with HSE06 and twice with dielectric-dependent PBE0, 6 runs (104 atoms): 226 to 487 s each on 16 vCPUs (AMD EPYC, Intel Xeon)."]}